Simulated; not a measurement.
{"formula": "LiZnVO4", "space_group": "Imma", "property": "refractive index and optical absorption", "method": {"name": "r²SCAN by independent particles, moved to HSE06's gap, without excitons, local fields, phonons or spin–orbit coupling", "program": "dft", "known_error": "In our tests on 54 crystals with direct gaps over 1.2 eV, it missed the refractive index measured below the gap by 3% on average, while Abbe numbers were about a quarter too high, and absorption near the edge was often only half the measured."}, "notes": ["The onsets share the error of HSE06's gap. In our tests on 35 oxides of early transition metals to which it gave over 4 eV, HSE06's gap was always wider than the measured one, mostly an edge of absorption, by 1.0 eV on average.", "The remaining notes are on the crystal's structure and ground state.", "In a chromate or an alkali metal's vanadate, the gap in r²SCAN can be too wide, as four were by 15 to 23% in our tests."], "values": {"refractive_index_at_long_wavelengths": 2.11, "electronic_permittivity": 4.46, "refractive_index_at_589_nm": 2.18, "refractive_index_at_589_nm_by_polarisation": {"along a": 2.19, "along b": 2.17, "along c": 2.17}, "birefringence_at_long_wavelengths": 0.01, "birefringence_at_589_nm": 0.015, "abbe_number": 24, "onset_of_direct_absorption_at_1_per_μm_eV": 4.33, "onset_above_band_gap_eV": 0.07, "onset_of_direct_absorption_at_10_per_μm_eV": 4.67, "direct_absorption_at_589_nm_per_μm": 0, "efficiency_of_an_ideal_solar_cell_0.5_μm_thick_by_direct_absorption_percent": 0.0}, "structure": {"cell": {"a": 5.79, "b": 5.929, "c": 8.193}, "sites": [["Li", "4c", 0.25, 0.25, 0.25], ["Zn", "4a", 0, 0, 0], ["V", "4e", 0, 0.25, 0.6228], ["O", "8h", 0, 0.0167, 0.743], ["O", "8i", 0.2489, 0.25, 0.5005]], "relaxed_in": "r²SCAN", "starting_structure": "a calculated one from the Alexandria database"}, "ground_state": {"method": "r²SCAN", "program": "dft", "energy_above_hull_meV_per_atom": 20, "magnetic_order": "none"}, "notes_on_the_results": {"notes": ["Every transition is moved up by 1.28 eV, which makes the least direct gap 4.30 eV, as in HSE06. The band gap in HSE06 is 4.26 eV, and without phonons nothing is absorbed between the two.", "The transition across r²SCAN's least direct gap, at Γ, is weak: its Kane energy 2|p|²/m is 0.59 eV, as a mean over polarisations (0.68 along a, 1.1 along b and 0.00 along c). That is summed over the 2 transitions within about 0.03 eV of the lowest. The first transition at that point whose mean Kane energy is 1 eV or more lies 2.34 eV higher.", "Some polarisation reaches 1 per μm at 4.31 eV, and at 4.43 eV all of them do, a spread of 0.12 eV. By axis, it is first reached at 4.32 eV along a, 4.31 eV along b and 4.43 eV along c.", "Up to 11 eV, the mean ε₂, smoothed by 0.1 eV, has peaks of 4.0 at 5.3 eV, 6.5 at 6.4 eV and 6.6 at 7.8 eV.", "The remaining notes are on the crystal's structure and ground state.", "The crystal lies 20 meV per atom above another structure of this formula, one from the Materials Project in space group R3."]}, "run_times": {"this_property": ["HSE06 single point with band energies (14 atoms, 48 k-points, bands at 4 k-points): 7 s on 16 vCPUs (AMD EPYC).", "r²SCAN single point with independent-particle optics (14 atoms, 5×5×5 k-mesh, 97 bands, k·p interpolation between the k-points): 22 s on 4 vCPUs (AMD EPYC).", "r²SCAN single point with independent-particle optics (14 atoms, 5×5×5 k-mesh, 1 k-point for the optics, 31 empty bands): 7 s on 4 vCPUs (AMD EPYC).", "Together these used 3.8 vCPU-minutes."]}}